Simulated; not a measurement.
{"formula": "LiZn2Mn3O8", "space_group": "C2/m", "property": "effective masses", "method": {"name": "r²SCAN+U without spin–orbit coupling or phonons, as the bare bands' conductivity masses, averaged over each edge's carriers at 300 K", "program": "The DFT code and BoltzTraP2 26.3.1", "known_error": "We have no test on magnets, whose masses depend strongly on the functional and the U."}, "notes": ["A carrier's mass is the harmonic mean over directions.", "The distance to the next band is the least at one k-point, among the states within 0.1 eV of the edge.", "A density-of-states mass is that of one band with both spins which would hold as many carriers.", "The moments are held in their order, which a real crystal may have lost at 300 K. Another order, even of nearly the same energy, can halve or double a heavy mass.", "These masses can depend strongly on the U, and with the same U two codes differed by a quarter in one of our tests. Real carriers in such a crystal may hop as small polarons, which are left out.", "Coordinates of k are in the reciprocal axes of the conventional cell.", "The remaining notes are on the crystal's structure and ground state.", "In our tests on oxides, the gap in r²SCAN with a U missed measured ones by 0.5 eV on average, and was about as often too wide as too narrow.", "r²SCAN+U can choose the wrong magnetic order, or give one to a crystal that really has none."], "caution": "Some of these results are doubtful; see the notes after them.", "structure": {"cell": {"a": 10.18, "b": 5.762, "c": 5.682, "beta": 122.61}, "sites": [["Li", "2a", 0, 0, 0], ["Zn", "4i", 0.3942, 0, 0.6302], ["Mn", "2c", 0, 0, 0.5], ["Mn", "4e", 0.25, 0.25, 0], ["O", "4i", 0.2457, 0, 0.2197], ["O", "4i", 0.2602, 0, 0.786], ["O", "8j", 0.0296, 0.2308, 0.7662]], "relaxed_in": "r²SCAN+U (U = 1.7 eV on Mn)", "starting_structure": "a guess, made by putting other elements into another crystal's structure, and relaxing or resizing it with learned potentials"}, "values": {"electron_mass_mₑ": 0.69, "electron_masses_by_direction_mₑ": {"at 2° from the normal to the ab plane": 0.59, "at 2° from a": 0.7, "along b": 0.84}, "electron_density_of_states_mass_mₑ": 0.47, "effective_density_of_conduction_states_at_300_K_per_cm3": 8.2e+18, "conduction_bottom_at": "zone-boundary point k = (1, 0, 0)", "distance_to_the_next_conduction_band_of_its_spin_eV": 0.07, "distance_to_the_conduction_bottom_of_the_other_spin_eV": 0.86, "hole_mass_mₑ": 1.9, "hole_masses_by_direction_mₑ": {"at 12° from the normal to the bc plane": 1.0, "along b": 2.8, "at 12° from c": 3.4}, "hole_density_of_states_mass_mₑ": 1.3, "effective_density_of_valence_states_at_300_K_per_cm3": 3.8e+19, "valence_top_at": "Γ", "distance_to_the_next_valence_band_of_its_spin_eV": 0.86, "distance_to_the_valence_top_of_the_other_spin_eV": 1.2}, "ground_state": {"method": "r²SCAN+U", "program": "dft", "energy_above_hull_meV_per_atom": 6, "magnetic_order": "ferromagnetic", "kind_of_order_is_decided_in_this_method": false}, "notes_on_the_results": {"notes": ["The gap of these bands, 0.62 eV, is well under HSE06's, 1.85, but HSE06 can overstate the gaps of such compounds, so either may be the nearer.", "The remaining notes are on the crystal's structure and ground state.", "The magnetic order is undecided, since the lowest states are too close to rank with confidence.", "The gap depends on the order: in r²SCAN+U and on the same k-points, another state, with opposed spins and no net moment, has a gap that is 0.54 eV wider."]}, "run_times": {"this_property": ["r²SCAN+U single point with band energies, 5 runs (14 atoms, 320 k-points, spin-polarised): from 26 s (bands at 320 k-points) to 49 s (bands at 268 k-points) on 16 vCPUs (Intel Xeon), summing to 3.0 min.", "BoltzTraP2, band interpolation and Boltzmann transport (14 atoms, 3 bands, 638 irreducible k-points): 10 s on 4 vCPUs (Intel Xeon).", "Together these used 49 vCPU-minutes."]}}